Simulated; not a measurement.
{"formula": "BaLaPt2Zn2", "space_group": "P-3m1", "property": "plasma frequency and Fermi velocity", "method": {"name": "r²SCAN", "program": "The DFT code and BoltzTraP2 26.3.1", "known_error": "In our tests on 28 metals, its plasma frequencies missed the measured ones by 13% in the median and were mostly too high, most of all in the magnets Fe and FeSn, at 1.7 and 2.6 times the measured."}, "notes": ["BoltzTraP2 interpolated the bands from 3297 irreducible k-points. The sums over the Fermi surface are at 300 K, without spin–orbit coupling. The plasma frequency is Drude's, unscreened. All electrons are taken to have one mean free path λ, which isn't calculated. Correlations that make electrons heavier are left out."], "values": {"plasma_frequency_eV": 4.23, "rms_fermi_velocity_1e5_m_per_s": 4.66, "resistivity_times_mean_free_path_1e-16_ohm_m2": 15.2, "lowest_plasma_frequency_eV": 2.81, "highest_plasma_frequency_eV": 4.78, "resistivity_times_mean_free_path_along_best_axis_1e-16_ohm_m2": 12.9, "resistivity_times_mean_free_path_along_worst_axis_1e-16_ohm_m2": 23.6}, "structure": {"cell": {"a": 4.461, "c": 8.465}, "sites": [["Ba", "1a", 0, 0, 0], ["La", "1b", 0, 0, 0.5], ["Pt", "2d", "1/3", "2/3", 0.2879], ["Zn", "2d", "1/3", "2/3", 0.7275]], "relaxed_in": "r²SCAN", "starting_structure": "a calculated one from the Alexandria database"}, "ground_state": {"method": "r²SCAN", "program": "dft", "energy_above_hull_meV_per_atom": 2, "magnetic_order": "none"}, "notes_on_the_results": {"notes": ["The plasma frequency is 4.78 eV in the ab plane and 2.81 along c, with a root mean square of 4.23. On their own k-mesh, these sums have 0.76 states per eV and atom at the Fermi level.", "The resistivity times λ is 12.9 × 10⁻¹⁶ Ω m² in the ab plane and 23.6 along c, with a harmonic mean of 15.2."]}, "run_times": {"this_property": ["r²SCAN single point with band energies, 2 runs (6 atoms, 375 k-points): 14 s (bands at 69 k-points) and 28 s (bands at 192 k-points) on 4 vCPUs (AMD EPYC).", "r²SCAN single point with band energies, 8 runs (6 atoms, 375 k-points): from 10 s (bands at 415 k-points) to 30 s (bands at 1,648 k-points) on 16 vCPUs (AMD EPYC), summing to 2.3 min.", "BoltzTraP2, band interpolation and Boltzmann transport, 4 runs (6 atoms, 5 bands): from 7 s (69 irreducible k-points) to 16 s (1,255 irreducible k-points) on 4 vCPUs (AMD EPYC), summing to 38 s.", "BoltzTraP2, band interpolation and Boltzmann transport (6 atoms, 5 bands, 3,297 irreducible k-points): 44 s on 32 vCPUs (AMD EPYC).", "Together these used 65 vCPU-minutes."]}}